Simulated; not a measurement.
{"material": "amorphous Ge₂₁In₁₅Te₆₄", "nominal_atomic_percent": {"Ge": 21.0, "In": 15.0, "Te": 64.0}, "how_its_cells_were_made": "A learned potential (a NEP) cooled 6 melts of about 100 atoms (starting temperature 1200 K) at 0.7 to 2.1 K/ps, under 0.3 GPa, and another, PET-MAD, annealed them. VASP, in r²SCAN+rVV10 without spin, then relaxed each glass's atoms and volume at 0 K. The melts were cooled under a load, which was chosen to bring six trial glasses near their measured densities. So fast a quench leaves more disorder than a real glass has, and the composition may really crystallise or unmix.", "cell": "Number 1 of 6. One cell's values scatter about the glass's.", "atoms_in_the_cell": {"Ge": 22, "In": 16, "Te": 67}, "structure": {"method": "A learned potential's quench, last relaxed in r²SCAN+rVV10 by our DFT code.", "cubic_cell_side_angstrom": 15.178, "positions_angstrom": {"Ge": [[10.81, 3.63, 9.87], [7.61, 5.28, 11.44], [3.56, 4.63, 7.49], [9.11, 4.88, 2.98], [4.99, 13.54, 10.69], [2.54, 12.48, 9.88], [9.0, 12.39, 9.1], [0.52, 11.61, 1.12], [7.69, 10.65, 2.57], [9.3, 7.3, 2.46], [14.87, 3.03, 8.93], [8.39, 1.45, 1.92], [8.75, 9.0, 14.0], [12.92, 12.15, 7.4], [11.57, 9.69, 1.0], [11.67, 7.42, 8.96], [14.94, 9.0, 8.76], [11.71, 14.72, 4.32], [1.21, 0.1, 7.04], [6.09, 12.85, 14.44], [14.24, 8.74, 12.79], [1.24, 10.1, 12.82]], "In": [[14.84, 6.33, 5.67], [14.01, 2.38, 4.28], [5.23, 14.14, 2.72], [10.56, 2.94, 14.22], [5.46, 2.36, 5.45], [6.25, 9.68, 11.08], [5.41, 5.99, 13.88], [2.86, 14.68, 14.89], [6.05, 7.17, 5.88], [12.68, 14.52, 0.67], [8.18, 1.02, 10.63], [13.06, 0.79, 12.01], [14.82, 8.04, 1.82], [2.18, 9.25, 5.34], [1.64, 5.91, 13.61], [5.76, 11.16, 7.41]], "Te": [[7.51, 12.26, 11.32], [10.4, 7.29, 0.04], [12.14, 10.35, 13.02], [6.83, 4.08, 1.96], [9.37, 4.5, 5.51], [0.64, 3.6, 6.15], [11.49, 1.9, 5.5], [7.75, 4.44, 14.44], [1.6, 7.07, 3.66], [1.47, 1.97, 0.13], [1.99, 13.46, 2.15], [5.58, 0.24, 0.22], [6.09, 8.86, 13.8], [8.22, 3.67, 9.32], [14.24, 12.57, 14.37], [5.05, 4.78, 11.44], [0.57, 11.51, 5.19], [10.78, 9.06, 3.62], [10.29, 14.26, 2.11], [3.66, 12.58, 13.18], [13.11, 8.55, 6.85], [11.48, 12.6, 9.71], [3.99, 10.18, 9.44], [5.07, 6.85, 8.53], [4.97, 9.76, 5.05], [7.47, 13.65, 4.32], [2.58, 7.95, 11.93], [12.84, 6.25, 3.27], [6.89, 8.08, 2.16], [11.27, 1.07, 9.8], [1.63, 0.89, 9.63], [9.26, 11.14, 0.29], [13.25, 1.81, 14.66], [1.7, 4.72, 9.68], [10.95, 12.63, 5.58], [0.26, 14.53, 11.56], [14.44, 4.22, 2.2], [14.0, 10.7, 2.95], [1.81, 9.54, 0.32], [11.03, 13.95, 13.18], [14.16, 14.8, 3.36], [5.29, 11.5, 1.52], [14.02, 7.28, 10.55], [8.47, 10.5, 7.42], [12.24, 4.91, 8.1], [1.76, 7.68, 7.69], [8.82, 7.15, 6.1], [13.81, 14.7, 7.36], [8.23, 14.71, 8.08], [5.47, 13.96, 7.6], [14.14, 6.6, 14.48], [3.43, 5.91, 0.63], [1.78, 3.35, 12.28], [9.03, 0.58, 13.53], [7.57, 7.52, 9.74], [8.01, 1.18, 4.71], [10.68, 3.05, 1.95], [14.05, 3.76, 11.85], [3.38, 3.0, 1.88], [3.45, 0.92, 3.99], [4.8, 4.99, 4.59], [15.12, 11.28, 9.93], [11.27, 4.84, 12.15], [5.48, 0.82, 11.5], [4.73, 2.38, 8.15], [9.99, 9.01, 11.68], [2.53, 12.88, 7.17]]}}, "density": {"method": "The volume that VASP's r²SCAN+rVV10 gave after the learned potential's quench.", "known_error": "It was about 4% under the measured density in 32 chalcogenide glasses and films.", "g_per_cm3": 5.69}, "thermal_conductivity": {"method": "Calculated by the harmonic theory of Allen and Feldman, in r²SCAN+rVV10 without spin, by our plane-wave PAW DFT code. That relaxed the cell's atoms again at its volume, to 0.003 eV/Å, and found its force constants by perturbation theory, at 300 eV and Γ. They were interpolated to 4×4×4 wavevectors. The long-ranged forces of the Born charges are left out in this cell, where the filled and empty levels at that k-point, which may be a defect's, lie within 0.5 eV, and the levels there are smeared by 0.05 eV. A mode's diffusivity sums its couplings to the others by the heat flux, and we gave that sum's delta function a Gaussian's standard deviation of 0.27 meV, which is four spacings of the lower half of the modes. The modes have Bose–Einstein statistics, and the structure is frozen at every temperature. Anharmonicity, the long free paths of sound waves, any electrons' heat and a film's interfaces are left out.", "known_error": "It usually reads low, and it failed its check on changes. For about 35 chalcogenide glasses and films at room temperature, it gave a median of about 0.75 of the measured value, and 0.6 to 1.15 for eight in ten. Most bulk selenides read about 0.7, as did Ge₂Sb₂Te₅, the best-measured film, while one laboratory's films and two Te-rich glasses mostly read high. It followed the changes among bulk Ge–Ga–Se glasses, but among like tellurides it did worse than assuming none. Other temperatures are unchecked, and many such glasses soften or crystallise below 600 K.", "at_300_k_w_per_m_k": 0.141, "along_x_y_and_z_at_300_k_w_per_m_k": [0.141, 0.139, 0.142], "by_temperature_w_per_m_k": {"100 K": 0.133, "150 K": 0.137, "200 K": 0.139, "250 K": 0.14, "300 K": 0.141, "400 K": 0.141, "500 K": 0.141, "600 K": 0.141}}, "notes_on_the_results": {"remarks": ["1 of the 6 melts showed Bragg peaks at first, and ended amorphous only when cooled again, faster."]}, "run_times": ["r²SCAN+rVV10 relaxation, perturbation theory and Allen–Feldman sums in our DFT code (105 atoms): 3,273 s on 16 vCPUs (AMD EPYC)."]}